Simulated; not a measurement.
{"formula": "Sc3ZnN", "space_group": "Cmmm", "property": "electric field gradients and quadrupole couplings", "method": {"name": "r²SCAN", "program": "dft", "known_error": "In our tests on 74 crystals, 83 quadrupole couplings of various elements lay typically 10% from the measured ones, and within 25% four times in five, though small ones can be far off."}, "notes": ["The gradients are for atoms at rest. Vzz is the tensor's principal value of largest size. A coupling is the size of eQVzz/h, for the isotope's tabulated quadrupole moment Q (Stone, IAEA, INDC(NDS)-0833, 2021). A site's number counts its element's sites in the structure's order."], "caution": "Some of these results are doubtful; see the notes after them.", "structure": {"cell": {"a": 6.214, "b": 12.462, "c": 4.389}, "sites": [["Sc", "4e", 0.25, 0.25, 0], ["Sc", "4g", 0.2463, 0, 0], ["Sc", "4j", 0, 0.1366, 0.5], ["Zn", "4j", 0, 0.3784, 0.5], ["N", "4i", 0, 0.1291, 0]], "relaxed_in": "r²SCAN", "starting_structure": "a calculated one from the Alexandria database"}, "values": {"sites": {"Sc1": {"Vzz_1e21_V_per_m2": -7.92, "asymmetry": 0.04, "Vzz_axis": "towards a neighbouring N", "isotope": "45Sc", "quadrupole_coupling_size_MHz": 42.1, "highest_NQR_line_MHz": 9.02}, "Sc2": {"Vzz_1e21_V_per_m2": 2.63, "asymmetry": 0.46, "Vzz_axis": "along c", "isotope": "45Sc", "quadrupole_coupling_size_MHz": 14.0, "highest_NQR_line_MHz": 2.93}, "Sc3": {"Vzz_1e21_V_per_m2": -6.91, "asymmetry": 0.2, "Vzz_axis": "along c (towards a neighbouring N)", "isotope": "45Sc", "quadrupole_coupling_size_MHz": 36.8, "highest_NQR_line_MHz": 7.85}, "Zn": {"Vzz_1e21_V_per_m2": 3.45, "asymmetry": 0.29, "isotope": "67Zn", "quadrupole_coupling_size_MHz": 10.2, "highest_NQR_line_MHz": 3.0}, "N": {"Vzz_1e21_V_per_m2": -0.26, "asymmetry": 0.44, "isotope": "14N", "quadrupole_coupling_size_MHz": 0.128, "highest_NQR_line_MHz": 0.11}}}, "ground_state": {"method": "r²SCAN", "program": "dft", "energy_above_hull_meV_per_atom": 78, "magnetic_order": "none"}, "notes_on_the_results": {"notes": ["At Zn and N, a coarser mesh of k-points may change the gradient by up to a quarter, or by 0.04 × 10²¹ V/m² where it is small.", "The remaining notes are on the crystal's structure and ground state.", "The crystal lies 78 meV per atom above another structure of this formula, one from OQMD in space group R-3c."]}, "run_times": {"this_property": ["r²SCAN single point with electric field gradients, 2 runs (10 atoms): 12 s (1,080 k-points) and 22 s (2,400 k-points) on 16 vCPUs (AMD EPYC)."]}}